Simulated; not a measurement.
{"formula": "C8H9NO", "space_group": "P-1", "property": "Bader charges", "method": {"name": "r²SCAN+rVV10, with Bader's analysis of the density", "program": "our DFT code", "known_error": "In our tests on over 100 crystals, our DFT code's and VASP's mean charges of an element differed by 0.01 e in the median, and by about 0.3 e at most, in perchlorates, where our DFT code's match a calculation with all the electrons."}, "notes": ["Sites are numbered by element in the order of the structure's list, and are given only where an element's atoms differ by 0.05 e or more.", "A Bader charge is not an oxidation state: in a salt it's usually smaller, and in an alloy it also counts how the atoms share the space.", "Our own script averages the atoms' charges, and gives any maximum of the density on a bond between two like atoms of a non-metal or metalloid to those atoms.", "The remaining notes are on the crystal's structure and ground state.", "In a crystal of molecules, the gap in r²SCAN+rVV10 was typically 35 to 45% narrower than by G₀W₀ in our tests."], "structure": {"cell": {"a": 6.615, "b": 6.785, "c": 7.647, "alpha": 94.41, "beta": 103.36, "gamma": 92.77}, "sites": [["C", "2i", 0.017, 0.4925, 0.2832], ["C", "2i", 0.0471, 0.6625, 0.1999], ["C", "2i", 0.175, 0.3624, 0.3214], ["C", "2i", 0.2341, 0.7069, 0.1524], ["C", "2i", 0.271, 0.8915, 0.0654], ["C", "2i", 0.2938, 0.1044, 0.5163], ["C", "2i", 0.3613, 0.4012, 0.2697], ["C", "2i", 0.3887, 0.5725, 0.1875], ["H", "2i", -0.0092, 0.1472, 0.4103], ["H", "2i", 0.0765, 0.2362, 0.827], ["H", "2i", 0.1278, 0.5391, 0.6771], ["H", "2i", 0.1586, 0.9996, 0.0814], ["H", "2i", 0.2597, 0.86, 0.9207], ["H", "2i", 0.4267, 0.9606, 0.1253], ["H", "2i", 0.4514, 0.1683, 0.5251], ["H", "2i", 0.4833, 0.2984, 0.2928], ["H", "2i", 0.4657, 0.3974, 0.8514], ["O", "2i", 0.2635, 0.9594, 0.5983], ["N", "2i", 0.1419, 0.1959, 0.4127]], "relaxed_in": "r²SCAN+rVV10", "starting_structure": "a measured one from the Crystallography Open Database"}, "values": {"mean_charges_e": {"C": 0.21, "H": 0.1, "O": -1.25, "N": -1.38}, "charges_of_unlike_sites_e": {"C1": -0.02, "C2": -0.02, "C3": 0.36, "C4": 0.0, "C5": -0.03, "C6": 1.5, "C7": -0.04, "C8": -0.05, "H1": 0.52, "H2": 0.04, "H3": 0.05, "H4": 0.02, "H5": 0.03, "H6": 0.04, "H7": 0.1, "H8": 0.08, "H9": 0.04}, "mean_basin_volumes_Å3": {"C": 10.0, "H": 6.0, "O": 17.6, "N": 13.5}}, "ground_state": {"method": "r²SCAN+rVV10", "program": "our DFT code", "energy_above_hull_meV_per_atom": 142, "magnetic_order": "none"}, "notes_on_the_results": {"notes": ["The remaining notes are on the crystal's structure and ground state.", "Its volume ends 6% smaller than in the measured structure from which it began. The calculation leaves out thermal and zero-point expansion."]}, "run_times": {"this_property": ["Our DFT code, r²SCAN+rVV10 single point with Bader charges (38 atoms, 120 k-points): 43 s on 16 vCPUs (Intel Xeon)."]}}